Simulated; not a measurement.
{"material": "In₀.₁₂₅Ga₀.₈₇₅N/Al₀.₁₂₅Ga₀.₈₇₅N on GaN(0001)", "family": "junctions of wurtzite nitrides and oxides", "design": {"substrate": "GaN", "face": "0001", "first": "In0.125Ga0.875N", "second": "Al0.125Ga0.875N"}, "junction": "In₀.₁₂₅Ga₀.₈₇₅N/Al₀.₁₂₅Ga₀.₈₇₅N on GaN(0001)", "substrate": "GaN", "face": "0001", "method": "VASP. Each layer is strained to the substrate's lattice and relaxed in r²SCAN+rVV10. Its band edges are HSE06's, plus the shift that spin–orbit coupling gives the valence edge in r²SCAN. A superlattice of the two, relaxed in r²SCAN, lines them up. An alloy's conduction edge is the centre of its lowest unfolded valley.", "check_against_measurements": {"summary": "Against ten measured wurtzite junctions, all with GaN or ZnO as one side, changes in the barrier for holes were worse than predicting none. That comes from ScAlN on GaN, which missed a second-hand value (Jin et al., 2020, as quoted by Lonergan et al., 2026) by 0.79 eV. Our DFT code gives the same barrier within 0.01, and the cause is unchecked. Scandium was left out of these rules after that was seen. The other nine missed by 0.07 on average, where their measured barriers average only 0.11 and none is over 0.25, so they miss the bar too. Of four barriers for electrons, two came out at about half the measured value, and one at over twice it. Larger barriers are unchecked, and the gaps weren't scored.", "properties": {"barrier for electrons": {"bar": "missed, with only four measured junctions against the six needed, which were 0.18 eV off on barriers that average 0.33", "least_change_taken_as_resolved": "0.35 eV"}, "barrier for holes": {"bar": "missed, with an error in a change of 0.25 eV, or 0.09 without one junction with scandium, where predicting no change has 0.17 and the bar is half of that", "least_change_taken_as_resolved": "0.35 eV"}}, "failed": {"barrier for holes, counting one junction with scandium, which was then left out of the family": "an error in a change of 0.25 eV, against a bar of 0.09 and 0.17 for predicting no change"}}, "limits": "The atoms are at rest and the interfaces abrupt. Each layer is taken as coherent and uniform, whether or not it could be grown so. This method's gaps are mostly too small, by up to about 0.3 eV in cubic III–V compounds, 0.5 in cubic II–VI ones and 0.9 in ZnO, so it can close a narrow gap that is really open. On this polar face the layers' polarisation gives them fields. The barriers are the steps at the interfaces, without those. An alloy's small cell can split its top valence bands without any strain, which lifts its valence edge. The small cell also mixes the valleys, so the conduction edge can lie 0.3 eV above the cell's lowest level, and is then uncertain by about 0.1. The line-up is the mean over two cuts of the alloy's cell, of which the first is shown.", "definition": "A barrier is the step in energy that a carrier meets in passing from the first layer into the second, as the mean of the superlattice's two interfaces. For electrons it is the second layer's conduction edge less the first's, and for holes the first layer's valence edge less the second's.", "barriers_eV": {"HSE06": {"electrons": 0.479, "holes": 0.259}, "HSE06 with spin–orbit coupling": {"electrons": 0.479, "holes": 0.242}}, "alignment_as_calculated": "of type I, with both carriers in the first layer, though its smaller barrier is near enough to zero for the method's error to change the type", "fields_along_0001_in_the_superlattices_layers_MV_per_cm": [-1.5, 1.8], "first_layer": {"material": "In0.125Ga0.875N", "cell": "one special quasirandom structure of 32 atoms", "unstrained_a_by_Vegards_law_A": 3.227, "mean_strain_in_plane_percent": -1.39, "strain_along_growth_axis_percent": 0.8, "mean_tensile_stress_in_plane_GPa": -6.1, "mean_bond_lengths_A": {"Ga–N": 1.944, "In–N": 2.089}, "band_gap_eV": {"HSE06": 2.729, "HSE06 with spin–orbit coupling": 2.746}, "HSE06_valleys_above_conduction_edge_eV": {"Γ": [0.0], "U": [2.35, 2.32, 2.35], "K": [3.23], "M": [3.54, 3.53, 3.54]}, "r2SCAN_splitting_of_top_two_valence_bands_by_strain_and_the_cells_low_symmetry_eV": 0.017, "structure_before_relaxing": {"cell_A": [[6.364, 0.0, 0.0], [-3.182, 5.511, 0.0], [0.0, 0.0, 10.585]], "symbols": ["In", "N", "Ga", "N", "Ga", "N", "Ga", "N", "Ga", "N", "In", "N", "Ga", "N", "Ga", "N", "Ga", "N", "Ga", "N", "Ga", "N", "Ga", "N", "Ga", "N", "Ga", "N", "Ga", "N", "Ga", "N"], "positions_A": [[0.0, 1.837, 1.323], [0.0, 1.837, 3.308], [1.591, 0.919, 3.969], [1.591, 0.919, 0.662], [0.0, 1.837, 6.616], [0.0, 1.837, 8.6], [1.591, 0.919, 9.262], [1.591, 0.919, 5.954], [-1.591, 4.593, 1.323], [-1.591, 4.593, 3.308], [0.0, 3.674, 3.969], [0.0, 3.674, 0.662], [-1.591, 4.593, 6.616], [-1.591, 4.593, 8.6], [0.0, 3.674, 9.262], [0.0, 3.674, 5.954], [3.182, 1.837, 1.323], [3.182, 1.837, 3.308], [4.773, 0.919, 3.969], [4.773, 0.919, 0.662], [3.182, 1.837, 6.616], [3.182, 1.837, 8.6], [4.773, 0.919, 9.262], [4.773, 0.919, 5.954], [1.591, 4.593, 1.323], [1.591, 4.593, 3.308], [3.182, 3.674, 3.969], [3.182, 3.674, 0.662], [1.591, 4.593, 6.616], [1.591, 4.593, 8.6], [3.182, 3.674, 9.262], [3.182, 3.674, 5.954]]}, "structure_after_relaxing": {"cell_A": [[6.364, 0.0, 0.0], [-3.182, 5.511, 0.0], [0.0, 0.0, 10.58]], "symbols": ["In", "N", "Ga", "N", "Ga", "N", "Ga", "N", "Ga", "N", "In", "N", "Ga", "N", "Ga", "N", "Ga", "N", "Ga", "N", "Ga", "N", "Ga", "N", "Ga", "N", "Ga", "N", "Ga", "N", "Ga", "N"], "positions_A": [[-0.0, 1.828, 1.326], [-0.0, 1.738, 3.425], [1.599, 0.904, 4.005], [1.693, 0.876, 0.579], [0.0, 1.809, 6.657], [0.0, 1.827, 8.619], [1.611, 0.916, 9.232], [1.597, 0.903, 5.971], [-1.595, 4.608, 1.275], [-1.681, 4.654, 3.225], [0.0, 3.714, 4.041], [0.0, 3.783, 0.592], [-1.615, 4.591, 6.662], [-1.61, 4.591, 8.602], [-0.0, 3.689, 9.224], [-0.0, 3.672, 6.148], [3.182, 1.829, 1.317], [3.182, 1.833, 3.306], [4.765, 0.904, 4.005], [4.671, 0.876, 0.579], [3.182, 1.84, 6.606], [3.182, 1.848, 8.557], [4.753, 0.916, 9.232], [4.767, 0.903, 5.971], [1.595, 4.608, 1.275], [1.681, 4.654, 3.225], [3.182, 3.686, 3.942], [3.182, 3.664, 0.644], [1.615, 4.591, 6.662], [1.61, 4.591, 8.602], [3.182, 3.664, 9.265], [3.182, 3.675, 5.924]]}}, "second_layer": {"material": "Al0.125Ga0.875N", "cell": "one special quasirandom structure of 32 atoms", "unstrained_a_by_Vegards_law_A": 3.172, "mean_strain_in_plane_percent": 0.32, "strain_along_growth_axis_percent": -0.09, "mean_tensile_stress_in_plane_GPa": 1.6, "mean_bond_lengths_A": {"Al–N": 1.899, "Ga–N": 1.949}, "band_gap_eV": {"HSE06": 3.467, "HSE06 with spin–orbit coupling": 3.466}, "HSE06_valleys_above_conduction_edge_eV": {"Γ": [0.0], "U": [2.03, 2.03, 2.03], "K": [2.87], "M": [2.89, 2.9, 2.89]}, "r2SCAN_splitting_of_top_two_valence_bands_by_strain_and_the_cells_low_symmetry_eV": 0.006, "structure_before_relaxing": {"cell_A": [[6.364, 0.0, 0.0], [-3.182, 5.511, 0.0], [0.0, 0.0, 10.291]], "symbols": ["Al", "N", "Ga", "N", "Ga", "N", "Ga", "N", "Ga", "N", "Al", "N", "Ga", "N", "Ga", "N", "Ga", "N", "Ga", "N", "Ga", "N", "Ga", "N", "Ga", "N", "Ga", "N", "Ga", "N", "Ga", "N"], "positions_A": [[0.0, 1.837, 1.286], [0.0, 1.837, 3.216], [1.591, 0.919, 3.859], [1.591, 0.919, 0.643], [0.0, 1.837, 6.432], [0.0, 1.837, 8.361], [1.591, 0.919, 9.004], [1.591, 0.919, 5.788], [-1.591, 4.593, 1.286], [-1.591, 4.593, 3.216], [0.0, 3.674, 3.859], [0.0, 3.674, 0.643], [-1.591, 4.593, 6.432], [-1.591, 4.593, 8.361], [0.0, 3.674, 9.004], [0.0, 3.674, 5.788], [3.182, 1.837, 1.286], [3.182, 1.837, 3.216], [4.773, 0.919, 3.859], [4.773, 0.919, 0.643], [3.182, 1.837, 6.432], [3.182, 1.837, 8.361], [4.773, 0.919, 9.004], [4.773, 0.919, 5.788], [1.591, 4.593, 1.286], [1.591, 4.593, 3.216], [3.182, 3.674, 3.859], [3.182, 3.674, 0.643], [1.591, 4.593, 6.432], [1.591, 4.593, 8.361], [3.182, 3.674, 9.004], [3.182, 3.674, 5.788]]}, "structure_after_relaxing": {"cell_A": [[6.364, 0.0, 0.0], [-3.182, 5.511, 0.0], [0.0, 0.0, 10.3]], "symbols": ["Al", "N", "Ga", "N", "Ga", "N", "Ga", "N", "Ga", "N", "Al", "N", "Ga", "N", "Ga", "N", "Ga", "N", "Ga", "N", "Ga", "N", "Ga", "N", "Ga", "N", "Ga", "N", "Ga", "N", "Ga", "N"], "positions_A": [[0.0, 1.84, 1.289], [-0.0, 1.879, 3.19], [1.584, 0.922, 3.846], [1.553, 0.937, 0.676], [0.0, 1.844, 6.422], [-0.0, 1.839, 8.37], [1.587, 0.919, 9.016], [1.589, 0.919, 5.796], [-1.587, 4.592, 1.289], [-1.556, 4.574, 3.244], [-0.0, 3.668, 3.84], [0.0, 3.633, 0.67], [-1.582, 4.589, 6.421], [-1.586, 4.593, 8.376], [-0.0, 3.671, 9.018], [-0.0, 3.671, 5.739], [3.182, 1.836, 1.28], [3.182, 1.838, 3.225], [4.78, 0.922, 3.846], [4.811, 0.937, 0.676], [3.182, 1.835, 6.431], [3.182, 1.834, 8.385], [4.777, 0.919, 9.016], [4.775, 0.919, 5.796], [1.587, 4.592, 1.289], [1.556, 4.574, 3.244], [3.182, 3.676, 3.855], [3.182, 3.677, 0.654], [1.582, 4.589, 6.421], [1.586, 4.593, 8.376], [3.182, 3.676, 9.005], [3.182, 3.674, 5.805]]}}, "superlattice_before_relaxing": {"cell_A": [[6.364, 0.0, 0.0], [-3.182, 5.511, 0.0], [0.0, 0.0, 31.32]], "symbols": ["In", "N", "Ga", "N", "Ga", "N", "Ga", "N", "Ga", "N", "In", "N", "Ga", "N", "Ga", "N", "Ga", "N", "Ga", "N", "Ga", "N", "Ga", "N", "Ga", "N", "Ga", "N", "Ga", "N", "Ga", "N", "In", "N", "Ga", "N", "Ga", "N", "In", "N", "Ga", "N", "Ga", "N", "Ga", "N", "Ga", "N", "Al", "N", "Ga", "N", "Ga", "N", "Ga", "N", "Ga", "N", "Al", "N", "Ga", "N", "Ga", "N", "Ga", "N", "Ga", "N", "Ga", "N", "Ga", "N", "Ga", "N", "Ga", "N", "Ga", "N", "Ga", "N", "Al", "N", "Ga", "N", "Ga", "N", "Al", "N", "Ga", "N", "Ga", "N", "Ga", "N", "Ga", "N"], "positions_A": [[0.0, 1.828, 1.326], [0.0, 1.738, 3.425], [1.599, 0.904, 4.005], [1.693, 0.876, 0.579], [0.0, 1.809, 6.657], [0.0, 1.827, 8.619], [1.611, 0.916, 9.232], [1.597, 0.903, 5.971], [-1.595, 4.608, 1.275], [-1.681, 4.654, 3.225], [0.0, 3.714, 4.041], [0.0, 3.783, 0.592], [-1.615, 4.591, 6.662], [-1.61, 4.591, 8.602], [-0.0, 3.689, 9.224], [0.0, 3.672, 6.148], [3.182, 1.829, 1.317], [3.182, 1.833, 3.306], [4.765, 0.904, 4.005], [4.671, 0.876, 0.579], [3.182, 1.84, 6.606], [3.182, 1.848, 8.557], [4.753, 0.916, 9.232], [4.767, 0.903, 5.971], [1.595, 4.608, 1.275], [1.681, 4.654, 3.225], [3.182, 3.686, 3.942], [3.182, 3.664, 0.644], [1.615, 4.591, 6.662], [1.61, 4.591, 8.602], [3.182, 3.664, 9.265], [3.182, 3.675, 5.924], [0.0, 1.828, 11.906], [0.0, 1.738, 14.004], [1.599, 0.904, 14.584], [1.693, 0.876, 11.159], [-1.595, 4.608, 11.855], [-1.681, 4.654, 13.805], [0.0, 3.714, 14.621], [0.0, 3.783, 11.172], [3.182, 1.829, 11.897], [3.182, 1.833, 13.885], [4.765, 0.904, 14.584], [4.671, 0.876, 11.159], [1.595, 4.608, 11.855], [1.681, 4.654, 13.805], [3.182, 3.686, 14.522], [3.182, 3.664, 11.223], [0.0, 1.84, 17.159], [0.0, 1.879, 19.059], [1.584, 0.922, 19.715], [1.553, 0.937, 16.545], [0.0, 1.844, 22.292], [0.0, 1.839, 24.239], [1.587, 0.919, 24.885], [1.589, 0.919, 21.666], [-1.587, 4.592, 17.159], [-1.556, 4.574, 19.114], [0.0, 3.668, 19.709], [0.0, 3.633, 16.539], [-1.582, 4.589, 22.29], [-1.586, 4.593, 24.245], [0.0, 3.671, 24.887], [0.0, 3.671, 21.608], [3.182, 1.836, 17.149], [3.182, 1.838, 19.094], [4.78, 0.922, 19.715], [4.811, 0.937, 16.545], [3.182, 1.835, 22.3], [3.182, 1.834, 24.254], [4.777, 0.919, 24.885], [4.775, 0.919, 21.666], [1.587, 4.592, 17.159], [1.556, 4.574, 19.114], [3.182, 3.676, 19.724], [3.182, 3.677, 16.524], [1.582, 4.589, 22.29], [1.586, 4.593, 24.245], [3.182, 3.676, 24.875], [3.182, 3.674, 21.674], [0.0, 1.84, 27.459], [0.0, 1.879, 29.36], [1.584, 0.922, 30.016], [1.553, 0.937, 26.845], [-1.587, 4.592, 27.459], [-1.556, 4.574, 29.414], [0.0, 3.668, 30.01], [0.0, 3.633, 26.84], [3.182, 1.836, 27.45], [3.182, 1.838, 29.395], [4.78, 0.922, 30.016], [4.811, 0.937, 26.845], [1.587, 4.592, 27.459], [1.556, 4.574, 29.414], [3.182, 3.676, 30.025], [3.182, 3.677, 26.824]]}, "superlattice_after_relaxing": {"cell_A": [[6.364, 0.0, 0.0], [-3.182, 5.511, 0.0], [0.0, 0.0, 31.32]], "symbols": ["In", "N", "Ga", "N", "Ga", "N", "Ga", "N", "Ga", "N", "In", "N", "Ga", "N", "Ga", "N", "Ga", "N", "Ga", "N", "Ga", "N", "Ga", "N", "Ga", "N", "Ga", "N", "Ga", "N", "Ga", "N", "In", "N", "Ga", "N", "Ga", "N", "In", "N", "Ga", "N", "Ga", "N", "Ga", "N", "Ga", "N", "Al", "N", "Ga", "N", "Ga", "N", "Ga", "N", "Ga", "N", "Al", "N", "Ga", "N", "Ga", "N", "Ga", "N", "Ga", "N", "Ga", "N", "Ga", "N", "Ga", "N", "Ga", "N", "Ga", "N", "Ga", "N", "Al", "N", "Ga", "N", "Ga", "N", "Al", "N", "Ga", "N", "Ga", "N", "Ga", "N", "Ga", "N"], "positions_A": [[-0.0, 1.842, 1.337], [-0.0, 1.741, 3.434], [1.6, 0.905, 4.004], [1.688, 0.881, 0.602], [0.0, 1.809, 6.65], [0.0, 1.827, 8.613], [1.613, 0.917, 9.216], [1.597, 0.904, 5.97], [-1.59, 4.609, 1.281], [-1.678, 4.654, 3.232], [-0.0, 3.716, 4.046], [-0.0, 3.786, 0.569], [-1.616, 4.591, 6.656], [-1.611, 4.592, 8.596], [0.0, 3.691, 9.21], [-0.0, 3.673, 6.152], [3.182, 1.833, 1.324], [3.182, 1.835, 3.312], [4.764, 0.905, 4.004], [4.676, 0.881, 0.602], [3.182, 1.842, 6.598], [3.182, 1.85, 8.549], [4.751, 0.917, 9.216], [4.767, 0.904, 5.97], [1.59, 4.609, 1.281], [1.678, 4.654, 3.232], [3.182, 3.689, 3.939], [3.182, 3.671, 0.667], [1.616, 4.591, 6.656], [1.611, 4.592, 8.596], [3.182, 3.665, 9.255], [3.182, 3.676, 5.921], [0.0, 1.829, 11.876], [0.0, 1.739, 13.973], [1.595, 0.907, 14.563], [1.695, 0.876, 11.144], [-1.595, 4.61, 11.838], [-1.682, 4.657, 13.788], [0.0, 3.713, 14.586], [0.0, 3.786, 11.159], [3.182, 1.828, 11.88], [3.182, 1.832, 13.871], [4.769, 0.907, 14.563], [4.669, 0.876, 11.144], [1.595, 4.61, 11.838], [1.682, 4.657, 13.788], [3.182, 3.687, 14.495], [3.182, 3.664, 11.215], [0.0, 1.816, 17.177], [0.0, 1.856, 19.073], [1.586, 0.916, 19.733], [1.56, 0.923, 16.534], [0.0, 1.841, 22.298], [0.0, 1.84, 24.241], [1.584, 0.919, 24.893], [1.591, 0.916, 21.676], [-1.607, 4.59, 17.198], [-1.568, 4.568, 19.14], [0.0, 3.656, 19.708], [0.0, 3.632, 16.695], [-1.579, 4.585, 22.298], [-1.583, 4.593, 24.248], [0.0, 3.67, 24.895], [0.0, 3.665, 21.607], [3.182, 1.834, 17.142], [3.182, 1.834, 19.092], [4.778, 0.916, 19.733], [4.804, 0.923, 16.534], [3.182, 1.829, 22.318], [3.182, 1.831, 24.264], [4.78, 0.919, 24.893], [4.773, 0.916, 21.676], [1.607, 4.59, 17.198], [1.568, 4.568, 19.14], [3.182, 3.665, 19.755], [3.182, 3.674, 16.476], [1.579, 4.585, 22.298], [1.583, 4.593, 24.248], [3.182, 3.678, 24.871], [3.182, 3.667, 21.694], [-0.0, 1.845, 27.47], [-0.0, 1.887, 29.374], [1.603, 0.923, 29.996], [1.549, 0.941, 26.847], [-1.591, 4.593, 27.457], [-1.562, 4.574, 29.401], [-0.0, 3.691, 30.005], [-0.0, 3.634, 26.842], [3.182, 1.844, 27.435], [3.182, 1.853, 29.367], [4.761, 0.923, 29.996], [4.815, 0.941, 26.847], [1.591, 4.593, 27.457], [1.562, 4.574, 29.401], [3.182, 3.677, 30.029], [3.182, 3.683, 26.811]]}, "run_times": ["r²SCAN+rVV10 relaxation of a strained layer in VASP, 2 runs (32 atoms): 1,412 to 1,691 s each on 16 vCPUs (AMD EPYC, Intel Xeon).", "r²SCAN and HSE06 levels of a strained layer in VASP, 2 runs (32 atoms): 2,691 to 4,458 s each on 16 vCPUs (AMD EPYC, Intel Xeon).", "r²SCAN levels of a strained layer, without and with spin–orbit coupling, in VASP, 2 runs (32 atoms): 847 to 1,042 s each on 16 vCPUs (AMD EPYC, Intel Xeon).", "r²SCAN relaxation of the superlattice in VASP, 2 runs (96 atoms): 1,717 to 3,772 s each on 60 vCPUs (AMD EPYC)."]}